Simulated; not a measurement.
{"material": "amorphous SiO₂/largely crystalline HfO₂ with an oxide layer of 75% Sc and 25% Nb", "family": "dipole layers between amorphous silica and largely crystalline hafnia", "design": {"dopant": "Sc", "codopant": "Nb", "share": 25}, "added_cations_1e14_per_cm2": {"Nb": 1.81, "Sc": 5.44}, "method": "Learned potentials made this structure. NEP89 quenched the two films, and PET-MAD relaxed them, and then, with every mass set to 25 u, melted the middle of the stack at 5000 K, held it at 3200 K for 4.5 ps, cooled it to 1400 K in 9 ps and then to 100 K, and relaxed it. r²SCAN at 500 eV (PAW, Γ point, dipole correction) then relaxed it for up to 12 steps, towards 0.12 eV/Å. Atoms tagged 0 stayed where the potentials put them, and those tagged 2 moved as one body. The undoped stacks' and crystalline oxides' values were calculated beforehand in the DFT code, with the same PAW files. A threshold shift is the vacuum step of a blank, which is the same stack with a layer of HfO₂, less this stack's.", "check_against_measurements": "This method missed its check: for six elements, differences between mean shifts were 0.32 V off, where 0.25 was allowed and predicting no change gives 0.44. That supports a large change's direction, and not its size. The other quantities are unchecked. No measured shift was compared for Nb. Measured with Sc alone, in other stacks: −0.05 V for a whole film of its oxide, with fixed charge taken out (Adachi et al., ECS Transactions 11(4), 157, 2007).", "limits": "There is no silicon channel, gate metal or fixed charge, and the layer was put at the interface by hand. The potentials have no explicit long-range electrostatics. PET-MAD's energies favour large dipoles more than r²SCAN's do, so it probably exaggerates differences between layers. The slab's free faces can set its gap. The melt's height is fixed by an assumed volume for each oxide, which the added thickness mostly repeats.", "note": "This is one small glass. Its step scatters from glass to glass by 0.6 to 1.2 V, depending on the layer, so only the mean of many is a prediction. A state's shares are as the DFT code divides it among the atoms, and another division would give other shares.", "zero_of_the_shifts": "The blank only adds HfO₂ to HfO₂, which should shift nothing, yet its vacuum step lies 0.26 ± 0.05 V from that of the stack with no layer, for an unknown cause. So the zero of these shifts is unsure by about that much, and those from the blank were mostly more negative than the measured ones. This layer's mean shift is negative from the blank and positive from the stack with no layer, so the calculation doesn't show which way it moves a threshold.", "threshold_shift_of_all_cells_V": {"mean": -0.209, "standard_error": 0.058, "cells": 128, "mean_from_the_stack_with_no_layer": 0.055}, "r2SCAN": {"vacuum_step_hafnia_less_silica_eV": -1.807, "slab_gap_eV": 3.499, "highest_filled_state_shares": {"Si": 0.0, "O": 0.94, "Hf": 0.05, "Sc": 0.01, "Nb": 0.0}, "lowest_empty_state_shares": {"Si": 0.0, "O": 0.32, "Hf": 0.04, "Sc": 0.0, "Nb": 0.64}, "threshold_shift_V": -0.058, "largest_force_left_eV_per_angstrom": 0.085, "dopants": {"Nb": {"effective_coordination_number": 4.06, "oxygen_bond_angstrom": 1.891, "share_of_its_oxygens_on_Si": 0.4, "share_of_its_oxygens_on_Hf": 0.5}, "Sc": {"effective_coordination_number": 4.62, "oxygen_bond_angstrom": 2.054, "share_of_its_oxygens_on_Si": 0.46, "share_of_its_oxygens_on_Hf": 0.5}}, "Si_O_Si_bridges": 40, "oxygens_on_one_Si": 16, "O_O_bonds": 0}, "structure_from_the_learned_potentials": {"cell_angstrom": [10.5, 10.5, 29.0], "elements": "Si O O O O Si O Si O O O O O O O O Si O O O O Si Si O Si Si Si Si O O O O O O O O O Si O O O Si Si O O O Si O Si Si Si Si O O Si O O O O O O O Si Si O O Si Si O Si O O O O O O O Hf O O O O O O Hf Hf Hf Hf Hf Hf Hf O O Hf Hf Hf Hf Hf Hf Hf Hf Hf Hf O O O O O Hf O O O Hf O O Hf O O O O O O O O O O O O O Hf O O Hf O O O O O Hf O O O O O O O O Sc O O Sc Sc O Nb Sc O O Nb O O O O O O Sc Sc", "tags": "0000011001100101111111111000100010000001101111100111010010010100111111102211121211121211122221211111122122122111212211122212221222112222111221121111111111111111111111", "positions_angstrom": [[9.438, 1.567, 7.4], [3.667, 6.087, 7.56], [10.252, 8.343, 5.78], [7.912, 2.169, 7.553], [0.241, 3.894, 8.682], [0.541, 8.862, 11.619], [7.408, 6.016, 14.526], [0.986, 3.529, 7.308], [6.335, 0.138, 7.315], [6.35, 6.252, 12.06], [4.17, 5.233, 11.202], [3.45, 8.221, 9.083], [4.907, 9.695, 5.423], [0.638, 1.957, 11.284], [9.073, 8.654, 8.279], [10.001, 3.484, 13.232], [0.147, 4.906, 12.75], [6.893, 0.36, 11.333], [1.655, 5.571, 9.808], [4.395, 7.91, 11.609], [2.089, 9.171, 11.993], [5.08, 6.53, 11.099], [5.17, 2.689, 13.436], [10.026, 8.518, 12.82], [0.082, 5.245, 9.66], [6.342, 1.71, 7.67], [2.511, 9.424, 8.493], [1.383, 8.343, 5.983], [7.107, 0.05, 14.52], [2.467, 2.821, 7.431], [5.47, 8.047, 7.363], [5.261, 2.635, 6.854], [5.122, 2.324, 11.84], [9.355, 0.16, 6.62], [1.267, 4.969, 6.634], [10.402, 2.577, 6.544], [9.43, 6.233, 9.02], [3.481, 10.419, 5.835], [10.253, 1.352, 8.794], [1.78, 10.456, 9.544], [5.474, 6.642, 9.524], [2.72, 5.62, 6.313], [2.489, 2.201, 14.822], [10.049, 5.057, 11.223], [5.779, 1.685, 9.277], [2.144, 8.975, 16.335], [0.004, 2.005, 12.864], [7.583, 8.795, 6.035], [6.082, 9.27, 6.5], [5.555, 1.064, 10.81], [3.762, 9.326, 12.069], [9.315, 7.754, 9.596], [2.229, 6.995, 5.55], [10.192, 10.213, 11.05], [9.071, 9.065, 6.691], [2.196, 9.582, 5.265], [9.12, 1.14, 13.214], [1.453, 8.596, 7.589], [3.56, 4.339, 5.647], [8.198, 8.18, 10.65], [3.37, 10.364, 7.475], [0.316, 7.918, 10.319], [4.518, 7.212, 8.372], [3.714, 2.834, 6.334], [6.707, 2.505, 14.01], [7.252, 8.225, 13.47], [7.922, 1.432, 14.407], [6.379, 6.828, 13.57], [1.298, 1.662, 13.805], [0.48, 0.781, 10.103], [4.286, 0.001, 11.014], [3.457, 1.497, 5.404], [0.342, 9.784, 21.709], [3.846, 2.01, 21.917], [0.323, 6.238, 18.09], [0.279, 8.876, 17.981], [7.56, 8.848, 18.182], [7.345, 0.537, 23.298], [5.657, 8.671, 20.077], [7.341, 9.783, 21.71], [1.982, 3.365, 20.047], [5.072, 0.907, 16.646], [9.101, 3.475, 19.706], [5.593, 6.944, 23.728], [7.254, 4.825, 19.557], [3.844, 0.536, 23.296], [9.025, 2.544, 17.63], [7.427, 10.21, 19.63], [2.056, 7.472, 17.93], [2.093, 8.375, 22.193], [9.094, 3.128, 22.213], [9.092, 4.502, 23.682], [2.095, 1.687, 23.733], [9.072, 7.432, 18.342], [5.594, 8.374, 22.193], [0.254, 10.124, 19.672], [2.003, 2.252, 18.183], [5.671, 2.038, 18.141], [5.337, 9.983, 15.251], [3.907, 4.603, 19.639], [3.844, 9.706, 19.661], [7.343, 5.794, 23.308], [3.843, 5.794, 23.307], [9.25, 8.627, 20.066], [9.093, 6.943, 23.728], [5.592, 9.748, 23.66], [5.658, 8.412, 16.275], [2.091, 4.502, 23.682], [5.594, 3.126, 22.214], [5.436, 5.864, 19.426], [2.374, 6.227, 16.222], [2.267, 0.585, 19.264], [0.343, 5.793, 23.306], [9.407, 7.025, 16.259], [3.841, 4.534, 21.728], [0.344, 0.537, 23.296], [5.378, 0.607, 19.505], [4.696, 4.177, 13.817], [10.032, 9.534, 15.286], [0.342, 4.535, 21.727], [5.593, 4.502, 23.682], [7.344, 4.536, 21.727], [2.003, 8.634, 20.04], [0.344, 2.012, 21.918], [9.096, 9.747, 23.661], [2.092, 6.943, 23.727], [5.682, 3.354, 20.071], [3.844, 7.258, 21.911], [0.342, 7.257, 21.91], [9.094, 8.373, 22.193], [7.39, 6.26, 17.918], [9.023, 5.964, 19.814], [2.095, 3.126, 22.213], [9.094, 1.686, 23.735], [7.343, 7.257, 21.91], [7.345, 2.012, 21.919], [8.679, 1.841, 15.758], [7.049, 3.639, 17.825], [0.286, 4.782, 19.571], [5.596, 1.686, 23.735], [2.094, 9.749, 23.662], [2.441, 5.875, 19.242], [7.542, 1.22, 18.223], [3.839, 9.782, 21.708], [9.117, 4.293, 16.471], [2.464, 3.759, 15.273], [9.156, 0.65, 20.089], [9.1, 7.602, 14.395], [4.23, 9.638, 13.584], [3.86, 8.288, 18.254], [8.115, 9.528, 12.046], [2.583, 4.352, 10.958], [3.973, 1.804, 14.213], [0.756, 10.132, 16.403], [0.201, 5.434, 16.09], [2.075, 1.338, 16.19], [3.82, 3.141, 18.139], [3.86, 5.367, 15.14], [4.836, 6.754, 14.199], [5.097, 5.145, 16.4], [0.531, 3.586, 17.881], [10.3, 5.929, 13.982], [1.748, 4.741, 12.66], [0.106, 0.988, 17.851], [7.318, 5.11, 16.28], [5.832, 7.685, 18.135]]}, "structure_after_r2SCAN": {"cell_angstrom": [10.5, 10.5, 29.0], "elements": "Si O O O O Si O Si O O O O O O O O Si O O O O Si Si O Si Si Si Si O O O O O O O O O Si O O O Si Si O O O Si O Si Si Si Si O O Si O O O O O O O Si Si O O Si Si O Si O O O O O O O Hf O O O O O O Hf Hf Hf Hf Hf Hf Hf O O Hf Hf Hf Hf Hf Hf Hf Hf Hf Hf O O O O O Hf O O O Hf O O Hf O O O O O O O O O O O O O Hf O O Hf O O O O O Hf O O O O O O O O Sc O O Sc Sc O Nb Sc O O Nb O O O O O O Sc Sc", "tags": "0000011001100101111111111000100010000001101111100111010010010100111111102211121211121211122221211111122122122111212211122212221222112222111221121111111111111111111111", "positions_angstrom": [[9.438, 1.567, 7.4], [3.667, 6.087, 7.56], [10.252, 8.343, 5.78], [7.912, 2.169, 7.553], [0.241, 3.894, 8.682], [0.692, 8.811, 11.521], [7.779, 5.735, 14.257], [0.986, 3.529, 7.308], [6.335, 0.138, 7.315], [6.53, 6.051, 11.885], [4.368, 4.97, 10.962], [3.45, 8.221, 9.083], [4.907, 9.695, 5.423], [0.838, 1.98, 11.141], [9.073, 8.654, 8.279], [10.331, 3.425, 13.216], [0.45, 4.798, 12.579], [7.119, 0.203, 11.084], [1.71, 5.591, 9.68], [4.449, 7.643, 11.541], [2.251, 9.063, 11.904], [5.212, 6.322, 10.984], [5.508, 2.486, 13.324], [10.176, 8.41, 12.694], [0.127, 5.27, 9.607], [6.342, 1.71, 7.67], [2.511, 9.424, 8.493], [1.383, 8.343, 5.983], [7.566, -0.17, 14.033], [2.467, 2.821, 7.431], [5.47, 8.047, 7.363], [5.261, 2.635, 6.854], [5.459, 2.13, 11.76], [9.355, 0.16, 6.62], [1.267, 4.969, 6.634], [10.402, 2.577, 6.544], [9.43, 6.233, 9.02], [3.481, 10.419, 5.835], [10.253, 1.352, 8.794], [1.868, 10.495, 9.523], [5.553, 6.603, 9.426], [2.72, 5.62, 6.313], [2.824, 1.973, 14.608], [10.165, 5.027, 11.174], [5.786, 1.652, 9.239], [2.648, 8.598, 16.127], [0.316, 1.973, 12.731], [7.583, 8.795, 6.035], [6.082, 9.27, 6.5], [5.738, 0.894, 10.705], [3.932, 9.121, 11.956], [9.361, 7.75, 9.575], [2.229, 6.995, 5.55], [10.342, 10.187, 11.017], [9.071, 9.065, 6.691], [2.196, 9.582, 5.265], [9.432, 1.12, 12.972], [1.453, 8.596, 7.589], [3.56, 4.339, 5.647], [8.29, 8.096, 10.684], [3.37, 10.364, 7.475], [0.411, 7.924, 10.194], [4.518, 7.212, 8.372], [3.714, 2.834, 6.334], [7.042, 2.342, 13.962], [7.34, 8.042, 13.433], [8.282, 1.26, 14.176], [6.657, 6.552, 13.408], [1.612, 1.503, 13.594], [0.552, 0.779, 10.048], [4.487, -0.188, 10.939], [3.457, 1.497, 5.404], [0.894, 9.246, 21.38], [4.398, 1.472, 21.589], [0.838, 5.798, 17.805], [0.761, 8.429, 17.694], [8.084, 8.358, 17.91], [7.897, -0.0, 22.969], [6.193, 8.172, 19.762], [7.893, 9.246, 21.382], [2.556, 2.842, 19.748], [5.73, 0.413, 16.206], [9.604, 2.968, 19.404], [6.145, 6.407, 23.4], [7.784, 4.31, 19.25], [4.396, -0.002, 22.968], [9.556, 2.13, 17.386], [7.917, 9.727, 19.318], [2.523, 7.077, 17.728], [2.645, 7.837, 21.865], [9.646, 2.59, 21.885], [9.644, 3.964, 23.354], [2.647, 1.15, 23.404], [9.573, 6.944, 18.073], [6.146, 7.837, 21.865], [0.748, 9.649, 19.38], [2.529, 1.773, 17.933], [6.216, 1.531, 17.747], [5.923, 9.431, 14.864], [4.456, 4.094, 19.31], [4.39, 9.194, 19.335], [7.895, 5.256, 22.979], [4.395, 5.257, 22.979], [9.812, 8.11, 19.778], [9.645, 6.406, 23.4], [6.144, 9.211, 23.332], [6.259, 7.962, 16.03], [2.643, 3.964, 23.354], [6.147, 2.589, 21.886], [5.972, 5.357, 19.184], [2.772, 5.92, 15.979], [2.797, 0.055, 18.932], [0.895, 5.256, 22.978], [9.831, 6.638, 16.024], [4.394, 3.997, 21.4], [0.896, -0.0, 22.968], [5.869, 0.092, 19.097], [5.088, 3.989, 13.672], [10.453, 9.168, 15.113], [0.894, 3.998, 21.398], [6.145, 3.965, 23.353], [7.896, 3.998, 21.399], [2.535, 8.103, 19.709], [0.896, 1.475, 21.589], [9.648, 9.209, 23.333], [2.644, 6.406, 23.398], [6.22, 2.826, 19.74], [4.396, 6.72, 21.583], [0.894, 6.72, 21.581], [9.646, 7.836, 21.865], [7.911, 5.75, 17.648], [9.56, 5.443, 19.53], [2.647, 2.589, 21.885], [9.646, 1.149, 23.407], [7.895, 6.72, 21.582], [7.898, 1.474, 21.59], [9.067, 1.482, 15.538], [7.548, 3.171, 17.474], [0.847, 4.329, 19.261], [6.148, 1.149, 23.407], [2.647, 9.211, 23.333], [2.933, 5.34, 18.957], [8.085, 0.768, 17.975], [4.391, 9.245, 21.38], [9.653, 3.915, 16.213], [2.759, 3.524, 15.079], [9.658, 0.135, 19.828], [9.41, 7.376, 14.261], [4.492, 9.39, 13.45], [4.392, 7.76, 17.953], [8.28, 9.478, 12.043], [2.718, 4.224, 10.583], [4.302, 1.615, 14.032], [1.257, 9.741, 16.154], [0.698, 5.098, 15.77], [2.503, 0.999, 15.914], [4.357, 2.63, 17.793], [4.274, 5.108, 15.02], [5.137, 6.525, 14.071], [5.543, 4.915, 16.277], [1.05, 3.106, 17.638], [10.756, 5.857, 13.79], [2.002, 4.488, 12.344], [0.601, 0.544, 17.606], [7.827, 4.656, 15.964], [6.348, 7.149, 17.824]]}, "run_times": ["melt and quench of 2 cells with the learned potential PET-MAD, 64 runs (166 atoms): 2,977 to 4,756 s each on 4 vCPUs (AMD EPYC, Intel Xeon).", "r²SCAN relaxation, 128 runs (166 atoms): 106 to 1,069 s each on 16 vCPUs (AMD EPYC, Intel Xeon).", "HSE06 single point, 4 runs (166 atoms): 467 to 502 s each on 16 vCPUs (AMD EPYC)."]}